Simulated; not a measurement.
{"formula": "CoC2N4H2", "space_group": "Pnnm", "property": "effective masses", "method": {"name": "r²SCAN without spin–orbit coupling or phonons, as the bare bands' conductivity masses, averaged over each edge's carriers at 300 K", "program": "The DFT code and BoltzTraP2 26.3.1", "known_error": "We have no test on magnets or on bands as narrow as its holes', whose masses depend strongly on the functional, and whose real carriers often hop as small polarons."}, "notes": ["A carrier's mass is the harmonic mean over directions.", "The distance to the next band is the least at one k-point, among the states within 0.1 eV of the edge.", "A density-of-states mass is that of one band with both spins which would hold as many carriers.", "The moments are held in their order, which a real crystal may have lost at 300 K. Another order, even of nearly the same energy, can halve or double a heavy mass.", "The remaining notes are on the crystal's structure and ground state.", "r²SCAN can choose the wrong magnetic order, or give one to a crystal that really has none."], "caution": "Some of these results are doubtful; see the notes after them.", "values": {"electron_mass_mₑ": 2.7, "electron_masses_by_direction_mₑ": {"along b": 2.4, "along c": 2.8, "along a": 3.2}, "electron_density_of_states_mass_mₑ": 1.6, "effective_density_of_conduction_states_at_300_K_per_cm3": 5e+19, "conduction_bottom_at": "Γ", "distance_to_the_next_conduction_band_of_its_spin_eV": 0.18, "distance_to_the_conduction_bottom_of_the_other_spin_eV": 2.59, "hole_mass_mₑ": 3.7, "hole_masses_by_direction_mₑ": {"along c": 3.0, "along a": 4.0, "along b": 4.4}, "hole_density_of_states_mass_mₑ": 2.9, "effective_density_of_valence_states_at_300_K_per_cm3": 1.3e+20, "valence_top_at": "Γ", "distance_to_the_next_valence_band_of_its_spin_eV": 0.04, "distance_to_the_valence_top_of_the_other_spin_eV": 0.27}, "structure": {"cell": {"a": 6.581, "b": 8.629, "c": 3.261}, "sites": [["Co", "2a", 0, 0, 0], ["C", "4g", 0.1692, 0.3457, 0], ["N", "4g", 0.0766, 0.2299, 0], ["N", "4g", 0.2823, 0.469, 0], ["H", "4g", 0.1994, 0.5688, 0]], "relaxed_in": "r²SCAN", "starting_structure": "a calculated one from the Materials Project"}, "ground_state": {"method": "r²SCAN", "program": "dft", "energy_above_hull_meV_per_atom": 173, "magnetic_order": "ferromagnetic"}, "notes_on_the_results": {"notes": ["HSE06 puts a band edge in another valley, so the masses may differ from these.", "HSE06 puts the valence top in the other spin, so the holes' masses may differ from these.", "The gap of these bands, 0.90 eV, is well under HSE06's, 3.33, but HSE06 can overstate the gaps of such compounds, so either may be the nearer.", "The remaining notes are on the crystal's structure and ground state.", "Without a U, the gap in r²SCAN of a compound with moments on an open d shell can be several times too narrow."]}, "run_times": {"this_property": ["r²SCAN single point with band energies, 7 runs (18 atoms, 384 k-points, spin-polarised): from 18 s (bands at 1 k-point) to 33 s (bands at 320 k-points) on 16 vCPUs (AMD EPYC), summing to 3.1 min.", "BoltzTraP2, band interpolation and Boltzmann transport (18 atoms, 6 bands, 472 irreducible k-points): 20 s on 4 vCPUs (AMD EPYC).", "Together these used 52 vCPU-minutes."]}}